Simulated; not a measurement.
{"formula": "Ag5SbS4", "space_group": "Cmc2_1", "property": "a calculation that gave no result", "of": "the paramagnet's gap, local moments and mass enhancement, from its d electrons' repulsion", "method": {"name": "DFT+DMFT, starting from the crystal as relaxed in r²SCAN", "program": "Quantum ESPRESSO 7.5", "settings": {"double_counting": "fixed", "kelvin": 600, "anion_u": true}, "in_general": "Dynamical mean-field theory solves open d shells' density–density repulsion by quantum Monte Carlo, without magnetic order, spin–orbit coupling or correlations between atoms. It starts from DFT, with a fixed U lowering anions' p levels. U is from linear response (±0.5 eV), and J 70% of the atom's. Gaps are mostly within 1 eV of measurement (Fe₂O₃'s is nearly doubled), γ within about threefold. Some Mott insulators stay metallic. Its bands are r²SCAN's, or PBEsol's if that loop fails, lets a d count run away or loses a high spin. In our tests its gaps on r²SCAN's and PBEsol's bands differed by up to about 0.8 eV, either way. On r²SCAN's its γ was lower in 9 of 10 metals, typically by 15%, and so further below measurement in 8. On r²SCAN's bands over a third of the high-spin oxides of Mn, Fe and Co didn't settle, and so got no values. On PBEsol's, the fluoride MnF₂'s gap is 2 to 4 eV too narrow. Quantum ESPRESSO gives the bands and U. TRIQS gives the orbitals and lattice sums, and w2dynamics the Monte Carlo, which TRIQS repeats. Our own scripts run the loop, fit the self-energy, and derive gaps, masses and γ."}, "notes": ["Its times may leave out other runs that it had begun."], "structure": {"cell": {"a": 7.79, "b": 12.387, "c": 8.811}, "sites": [["Ag", "4a", 0, 0.1426, 0], ["Ag", "8b", 0.1927, 0.0592, 0.3485], ["Ag", "8b", 0.1845, 0.3776, 0.161], ["Sb", "4a", 0, 0.3267, 0.5645], ["S", "4a", 0, 0.0254, 0.6522], ["S", "4a", 0, 0.4843, 0.9713], ["S", "8b", 0.2318, 0.2659, 0.3974]], "relaxed_in": "r²SCAN", "starting_structure": "a measured one from the Crystallography Open Database"}, "notes_on_the_results": {"notes": ["In PBEsol without spin, the d shells of Ag1, Ag2 and Ag3 have under 0.25 states in the nearest 1.5 eV of the filled bands or of the empty ones. That is this method's cut-off, so it finds no open shell to correlate."]}, "run_times": {"this_calculation": ["Quantum ESPRESSO, PBEsol ground state with its orbital projections (20 atoms): 60 s on 16 vCPUs (Intel Xeon)."]}}